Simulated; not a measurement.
{"formula": "La2Mg2Sb3", "space_group": "C2/m", "property": "magnetic moments under pressure", "method": {"name": "r²SCAN+rVV10, from cells of slightly less and more volume with the shape and atoms relaxed, at 0 K", "program": "dft", "known_error": "In our tests of r²SCAN on three strongly magnetic metals, the net moment's fall with pressure was within 12% of the measured one in two of them, but three times too small in YFe₂, and in 29 crystals whose d ln m/d ln V was 1 or more, another meta-GGA found no magnetic order in half, and typically differed by a factor of two in the rest."}, "notes": ["The values leave out spin–orbit coupling."], "caution": "The crystal's structure or ground state is in some doubt; see the notes after the results.", "values": {"log_moment_slope_with_log_volume": null, "hydrostatic_bulk_modulus_GPa": 51.2}, "structure": {"cell": {"a": 16.609, "b": 4.523, "c": 13.262, "beta": 123.69}, "sites": [["La", "4i", 0.0954, 0, 0.4568], ["La", "4i", 0.2339, 0, 0.8388], ["Mg", "4i", 0.0942, 0, 0.1697], ["Mg", "4i", 0.4566, 0, 0.1829], ["Sb", "4i", 0.1147, 0, 0.9701], ["Sb", "4i", 0.334, 0, 0.6737], ["Sb", "4i", 0.4052, 0, 0.3513]], "relaxed_in": "r²SCAN+rVV10", "starting_structure": "a calculated one from the Alexandria database"}, "ground_state": {"method": "r²SCAN+rVV10", "program": "dft", "energy_above_hull_meV_per_atom": 50, "magnetic_order": "ferromagnetic", "kind_of_order_is_decided_in_this_method": false}, "notes_on_the_results": {"notes": ["With 2% less and more volume (steps of 0.02 in ln V), and the shape and atoms relaxed, in the same magnetic order, the pressure changes by +1.08 and −0.97 GPa, which is a bulk modulus of 51.2 GPa. Each 1% of volume changes a by 0.36%, b by 0.27% and c by 0.33%, and the angles too.", "The moments are lost when squeezed, so no slope is given. From the squeezed cell to the stretched one, the integral of the spin density's size is 0.021, 0.052 and 0.079 μB per atom.", "The remaining notes are on the crystal's structure and ground state.", "The magnetic order is undecided, since the lowest states are too close to rank with confidence. DFT often gives a metal weak moments that the real one lacks, so this one's may not be real."]}, "run_times": {"this_property": ["r²SCAN+rVV10 relaxation in a fixed cell, 11 runs (14 atoms, 216 k-points, spin-polarised): from 1.8 min (4 steps) to 6.3 min (3 steps) on 16 vCPUs (Intel Xeon), summing to 40 min."]}}